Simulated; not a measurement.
{"material": "amorphous Dy₀.₇Y₀.₃O₁.₅ on 3C-SiC", "family": "amorphous insulators on silicon, germanium and other cubic channels", "design": {"channel": "3C-SiC", "host": "Dy", "guest": "Y", "share": 0.3, "nitrogen": 0}, "what": "one periodic stack of amorphous Dy₀.₇Y₀.₃O₁.₅ and 3C-SiC(001), with two interfaces", "formula": "Dy21Y9C60O65Si70", "method": "A stack is periodic, with two abrupt interfaces on 3C-SiC(001), and has no native oxide, interlayer, hydrogen or fixed charge. Both of the channel's faces end in Si. The insulator has just enough extra anions to take the electrons of the faces' cut bonds. The insulator was melted and quenched between the faces by the learned potential PET-MAD, with every mass set to 25 u, under restraints that keep the channel whole, its back bonds free of anions, the anions apart and the film unpolarised. Then r²SCAN relaxed it for up to about eight steps at one k-point, with the channel's inner planes held, and lined up the two sides by the potentials at their atoms. The insulator's edges are medians over 6 cells of the glass alone, which PET-MAD quenched and r²SCAN relaxed. They are from PBE0 with 1/ε∞ of exact exchange, in one snapshot of PET-MAD's zero-point and 300 K vibrations. The channel's edges are HSE06's at r²SCAN's lattice, with the valence edge raised as spin–orbit coupling raises r²SCAN's. The code is our DFT code, but for the channel's lattice and spin–orbit shift and the glass's ε∞, which are VASP's.", "check_against_measurements": {"summary": "This method failed its check, against internal photoemission from one group on 12 channels and photoemission from seven groups on silicon. Between channels, a change in the insulator's conduction edge over the channel's valence edge was 0.68 eV off (root mean square), where 0.5 was allowed and predicting no change gives 0.70. A change of insulator was 0.69 eV off for electrons, against 0.64, and 0.87 for holes, against 0.92. Without silica, both were about twice as far off as predicting no change. Against internal photoemission, the conduction edges of insulators other than silica lay 0.5 eV too low on silicon, on average, and 0.5 eV too high on germanium. Barriers for holes were 0.7 eV too high on average, and Al₂O₃'s and HfO₂'s on silicon 0.9 to 2.3 eV too high. Nine of the alloy channels weren't compared, SiGe among them. The channel's gap, which the barrier for electrons subtracts, is unchecked, as are the density, the permittivity and the bonds.", "properties": {}}, "known_limit": "Where our DFT code holds a lanthanide's 4f shell in the core, it uses pslibrary's PAW files with an added f projector. That projector was set by agreement with VASP, so a repeat in VASP isn't wholly independent.", "caveats": ["The potential feels no long-range field, and it sets where the ions near the interface end up, and so the interface's dipole. Melting eight pairs again in r²SCAN moved their mean barriers by up to 0.7 eV, and the standard errors leave that out.", "A stack has a gap if r²SCAN gives it over 0.3 eV at its one k-point. The others are averaged in, and the mean is unsound if they are the majority.", "The learned potential treated Dy as Y. DFT has Dy with its 4f shell in the core, so the edges leave out any 4f levels.", "By our own rule, a cell is partly crystallised if its cations' strongest Bragg peak is over half a perfect crystal's. Glassy ones have 0.15 to 0.4 of it, and some lie between.", "The hybrid's gaps of these glasses can miss those of real films by about 2 eV either way. Silica's is 9.9 eV against a measured 8.9 (Afanas'ev and Stesmans, 2000)."], "this_stack": {"electron_barrier_ev": 2.803, "hole_barrier_ev": 0.381, "r2scan_gap_at_one_k_point_ev": 2.047}, "mean_of_all_stacks": {"electron_barrier_ev": 2.645, "hole_barrier_ev": 0.539, "percent_with_a_gap": 100.0}, "partly_crystallised": false, "strongest_bragg_peak_of_the_cations": 0.466, "mean_atom_of_the_channel_faces": {"bonds_to_insulator_anions": 2.0, "bonds_to_insulator_cations": 0.0, "bonds_along_the_face": 0.0, "share_with_under_four_bonds": 0.0}, "largest_force_left_ev_angstrom": 0.06, "quench_ps": 13.8, "structure_from_learned_potential": {"lattice_angstrom": [[8.708, 4.354, 0.0], [-4.354, 8.708, 0.0], [0.0, 0.0, 30.569]], "sites_fractional": [["Si", 0.9773, 0.9934, 0.4217], ["Si", 0.2624, 0.0945, 0.431], ["Si", 0.1775, 0.3991, 0.4306], ["Si", 0.5358, 0.5091, 0.4349], ["Si", 0.3961, 0.799, 0.426], ["Si", 0.6939, 0.901, 0.4244], ["Si", 0.622, 0.2014, 0.4322], ["Si", 0.8993, 0.3008, 0.4203], ["Si", 0.8224, 0.6101, 0.4222], ["Si", 0.1048, 0.7018, 0.4243], ["C", 0.2427, 0.2508, 0.3947], ["C", 0.343, 0.9535, 0.3942], ["C", 0.455, 0.6454, 0.3953], ["C", 0.5536, 0.3516, 0.3974], ["C", 0.6462, 0.0536, 0.3923], ["C", 0.7519, 0.7542, 0.3898], ["C", 0.855, 0.4551, 0.3887], ["C", 0.943, 0.1476, 0.3879], ["C", 0.0468, 0.8482, 0.3897], ["C", 0.15, 0.548, 0.3917], ["Si", 0.099, 0.1999, 0.3552], ["Si", 0.1986, 0.9005, 0.3554], ["Si", 0.3032, 0.5962, 0.3572], ["Si", 0.3993, 0.3008, 0.3594], ["Si", 0.4952, 0.0033, 0.357], ["Si", 0.6001, 0.6991, 0.3559], ["Si", 0.6988, 0.4008, 0.3562], ["Si", 0.7941, 0.0991, 0.3542], ["Si", 0.8997, 0.8004, 0.3538], ["Si", 0.0041, 0.5014, 0.3541], ["C", 0.15, 0.05, 0.3205], ["C", 0.45, 0.15, 0.3205], ["C", 0.35, 0.45, 0.3205], ["C", 0.65, 0.55, 0.3205], ["C", 0.55, 0.85, 0.3205], ["C", 0.85, 0.95, 0.3205], ["C", 0.75, 0.25, 0.3205], ["C", 0.05, 0.35, 0.3205], ["C", 0.95, 0.65, 0.3205], ["C", 0.25, 0.75, 0.3205], ["Si", 0.0, 0.0, 0.2849], ["Si", 0.3, 0.1, 0.2849], ["Si", 0.2, 0.4, 0.2849], ["Si", 0.5, 0.5, 0.2849], ["Si", 0.4, 0.8, 0.2849], ["Si", 0.7, 0.9, 0.2849], ["Si", 0.6, 0.2, 0.2849], ["Si", 0.9, 0.3, 0.2849], ["Si", 0.8, 0.6, 0.2849], ["Si", 0.1, 0.7, 0.2849], ["C", 0.25, 0.25, 0.2493], ["C", 0.35, 0.95, 0.2493], ["C", 0.45, 0.65, 0.2493], ["C", 0.55, 0.35, 0.2493], ["C", 0.65, 0.05, 0.2493], ["C", 0.75, 0.75, 0.2493], ["C", 0.85, 0.45, 0.2493], ["C", 0.95, 0.15, 0.2493], ["C", 0.05, 0.85, 0.2493], ["C", 0.15, 0.55, 0.2493], ["Si", 0.1, 0.2, 0.2137], ["Si", 0.2, 0.9, 0.2137], ["Si", 0.3, 0.6, 0.2137], ["Si", 0.4, 0.3, 0.2137], ["Si", 0.5, 1.0, 0.2137], ["Si", 0.6, 0.7, 0.2137], ["Si", 0.7, 0.4, 0.2137], ["Si", 0.8, 0.1, 0.2137], ["Si", 0.9, 0.8, 0.2137], ["Si", 1.0, 0.5, 0.2137], ["C", 0.15, 0.05, 0.178], ["C", 0.45, 0.15, 0.178], ["C", 0.35, 0.45, 0.178], ["C", 0.65, 0.55, 0.178], ["C", 0.55, 0.85, 0.178], ["C", 0.85, 0.95, 0.178], ["C", 0.75, 0.25, 0.178], ["C", 0.05, 0.35, 0.178], ["C", 0.95, 0.65, 0.178], ["C", 0.25, 0.75, 0.178], ["Si", 0.0, 0.0, 0.1424], ["Si", 0.3, 0.1, 0.1424], ["Si", 0.2, 0.4, 0.1424], ["Si", 0.5, 0.5, 0.1424], ["Si", 0.4, 0.8, 0.1424], ["Si", 0.7, 0.9, 0.1424], ["Si", 0.6, 0.2, 0.1424], ["Si", 0.9, 0.3, 0.1424], ["Si", 0.8, 0.6, 0.1424], ["Si", 0.1, 0.7, 0.1424], ["C", 0.25, 0.25, 0.1068], ["C", 0.35, 0.95, 0.1068], ["C", 0.45, 0.65, 0.1068], ["C", 0.55, 0.35, 0.1068], ["C", 0.65, 0.05, 0.1068], ["C", 0.75, 0.75, 0.1068], ["C", 0.85, 0.45, 0.1068], ["C", 0.95, 0.15, 0.1068], ["C", 0.05, 0.85, 0.1068], ["C", 0.15, 0.55, 0.1068], ["Si", 0.0957, 0.1998, 0.0696], ["Si", 0.197, 0.9029, 0.0713], ["Si", 0.3002, 0.6009, 0.0725], ["Si", 0.4037, 0.3027, 0.0694], ["Si", 0.5008, 0.0056, 0.0711], ["Si", 0.5966, 0.7015, 0.0725], ["Si", 0.6968, 0.3983, 0.0691], ["Si", 0.8036, 0.1012, 0.0698], ["Si", 0.9017, 0.799, 0.0726], ["Si", 1.0, 0.4972, 0.0726], ["C", 0.1438, 0.0491, 0.0317], ["C", 0.4569, 0.1542, 0.0317], ["C", 0.3483, 0.4564, 0.0349], ["C", 0.6392, 0.5557, 0.0343], ["C", 0.5482, 0.8518, 0.0376], ["C", 0.8545, 0.9444, 0.0355], ["C", 0.7558, 0.2492, 0.031], ["C", 0.0474, 0.354, 0.0346], ["C", 0.9501, 0.6465, 0.0377], ["C", 0.2496, 0.7517, 0.0374], ["Si", 0.0003, 0.9693, 0.9949], ["Si", 0.2994, 0.1071, 0.9997], ["Si", 0.2009, 0.3964, 0.0009], ["Si", 0.4789, 0.5334, 0.9964], ["Si", 0.3932, 0.8207, 0.0032], ["Si", 0.7015, 0.8904, 0.004], ["Si", 0.6203, 0.1766, 0.9916], ["Si", 0.8988, 0.3281, 0.9949], ["Si", 0.7942, 0.6109, 0.0049], ["Si", 0.1068, 0.6818, 0.0043], ["O", 0.9894, 0.5794, 0.7626], ["O", 0.7211, 0.526, 0.7906], ["O", 0.1549, 0.6545, 0.5849], ["Y", 0.5474, 0.526, 0.6347], ["O", 0.1899, 0.5044, 0.8336], ["O", 0.0957, 0.7982, 0.6688], ["O", 0.7773, 0.2485, 0.6299], ["Y", 0.9083, 0.3948, 0.5996], ["O", 0.7148, 0.5143, 0.5677], ["Dy", 0.3979, 0.3195, 0.7171], ["O", 0.1053, 0.0425, 0.4518], ["O", 0.2835, 0.0225, 0.6449], ["O", 0.449, 0.3183, 0.7869], ["Dy", 0.4987, 0.9837, 0.7722], ["O", 0.352, 0.8584, 0.7294], ["O", 0.4946, 0.4844, 0.4853], ["O", 0.1386, 0.3372, 0.5696], ["O", 0.2379, 0.451, 0.4752], ["O", 0.7952, 0.6377, 0.8765], ["O", 0.3497, 0.0553, 0.8162], ["O", 0.641, 0.2498, 0.9459], ["Dy", 0.3106, 0.6009, 0.8823], ["O", 0.4414, 0.4269, 0.5704], ["O", 0.961, 0.6555, 0.4508], ["O", 0.6517, 0.0164, 0.9743], ["O", 0.5936, 0.4175, 0.6959], ["O", 0.414, 0.7508, 0.531], ["O", 0.9389, 0.9343, 0.5997], ["Y", 0.9244, 0.8005, 0.9071], ["O", 0.6799, 0.9709, 0.6481], ["O", 0.4351, 0.6889, 0.9734], ["Dy", 0.7755, 0.5353, 0.7207], ["O", 0.5217, 0.1515, 0.57], ["O", 0.5146, 0.51, 0.8657], ["Y", 0.0837, 0.1915, 0.5214], ["Dy", 0.1916, 0.9317, 0.8454], ["O", 0.0309, 0.3316, 0.4513], ["Dy", 0.242, 0.2601, 0.8162], ["O", 0.5068, 0.1065, 0.7089], ["O", 0.8693, 0.2265, 0.5445], ["O", 0.127, 0.7484, 0.8861], ["Dy", 0.6068, 0.3326, 0.5335], ["O", 0.6713, 0.8241, 0.7793], ["O", 0.7004, 0.1016, 0.778], ["O", 0.2273, 0.0499, 0.5554], ["Dy", 0.4637, 0.9032, 0.6668], ["O", 0.7558, 0.7514, 0.9749], ["O", 0.7685, 0.2683, 0.4502], ["O", 0.2511, 0.2535, 0.975], ["O", 0.725, 0.6623, 0.6637], ["Dy", 0.3215, 0.229, 0.6017], ["O", 0.0565, 0.8131, 0.9755], ["Y", 0.9369, 0.1612, 0.8894], ["O", 0.0221, 0.3051, 0.8024], ["O", 0.9089, 0.9971, 0.7128], ["Dy", 0.154, 0.8789, 0.6005], ["O", 0.1547, 0.5443, 0.9743], ["O", 0.3198, 0.1311, 0.4775], ["O", 0.6917, 0.5763, 0.4534], ["O", 0.4065, 0.6979, 0.6405], ["O", 0.3449, 0.959, 0.9746], ["Dy", 0.7259, 0.1617, 0.6951], ["O", 0.7929, 0.3265, 0.8609], ["O", 0.9981, 0.4632, 0.6636], ["Dy", 0.9451, 0.4951, 0.8275], ["Y", 0.1983, 0.5839, 0.6559], ["O", 0.5699, 0.1567, 0.4795], ["Dy", 0.2896, 0.5555, 0.5376], ["Dy", 0.666, 0.3095, 0.7994], ["Y", 0.8584, 0.945, 0.7837], ["Dy", 0.7552, 0.0592, 0.5843], ["O", 0.6566, 0.9013, 0.5401], ["O", 0.0972, 0.8769, 0.7808], ["O", 0.2443, 0.5077, 0.7266], ["Y", 0.2132, 0.6664, 0.7745], ["O", 0.202, 0.1977, 0.7362], ["O", 0.1432, 0.1386, 0.8693], ["O", 0.9589, 0.2736, 0.9505], ["O", 0.8383, 0.9476, 0.45], ["O", 0.8258, 0.3227, 0.734], ["Dy", 0.623, 0.6928, 0.5269], ["Dy", 0.8647, 0.8395, 0.6606], ["O", 0.3394, 0.3904, 0.6501], ["O", 0.2478, 0.7524, 0.4508], ["Dy", 0.6712, 0.4401, 0.9107], ["O", 0.5473, 0.8506, 0.4519], ["Y", 0.1577, 0.9782, 0.7157], ["O", 0.8316, 0.4805, 0.9736], ["O", 0.4809, 0.4551, 0.9515], ["Dy", 0.6138, 0.6723, 0.8289], ["O", 0.3721, 0.7445, 0.8298], ["Dy", 0.0479, 0.3641, 0.7316], ["O", 0.9092, 0.9538, 0.856], ["O", 0.9407, 0.0078, 0.9473], ["Dy", 0.4484, 0.9959, 0.5234]]}, "structure_after_r2scan": {"lattice_angstrom": [[8.708, 4.354, 0.0], [-4.354, 8.708, 0.0], [0.0, 0.0, 30.569]], "sites_fractional": [["Si", 0.9791, 0.9942, 0.4222], ["Si", 0.2686, 0.0915, 0.4316], ["Si", 0.1823, 0.3996, 0.4305], ["Si", 0.5379, 0.5004, 0.4371], ["Si", 0.3974, 0.7971, 0.4259], ["Si", 0.6958, 0.9005, 0.4248], ["Si", 0.6258, 0.1971, 0.4321], ["Si", 0.9032, 0.3024, 0.4225], ["Si", 0.8229, 0.6104, 0.4229], ["Si", 0.106, 0.7019, 0.4248], ["C", 0.2455, 0.2488, 0.3953], ["C", 0.3452, 0.952, 0.3938], ["C", 0.4564, 0.6419, 0.3963], ["C", 0.556, 0.3483, 0.3976], ["C", 0.6491, 0.0519, 0.3918], ["C", 0.7527, 0.7535, 0.39], ["C", 0.8556, 0.4545, 0.3896], ["C", 0.9443, 0.1493, 0.3889], ["C", 0.0476, 0.8486, 0.3899], ["C", 0.1505, 0.5483, 0.3916], ["Si", 0.1001, 0.1999, 0.356], ["Si", 0.1992, 0.9006, 0.3558], ["Si", 0.3037, 0.5959, 0.3577], ["Si", 0.4006, 0.2999, 0.3597], ["Si", 0.4967, 0.0029, 0.3571], ["Si", 0.6005, 0.698, 0.3567], ["Si", 0.7002, 0.4003, 0.3568], ["Si", 0.7963, 0.0998, 0.3546], ["Si", 0.9002, 0.8005, 0.3542], ["Si", 0.0041, 0.5013, 0.3546], ["C", 0.15, 0.05, 0.3205], ["C", 0.45, 0.15, 0.3205], ["C", 0.35, 0.45, 0.3205], ["C", 0.65, 0.55, 0.3205], ["C", 0.55, 0.85, 0.3205], ["C", 0.85, 0.95, 0.3205], ["C", 0.75, 0.25, 0.3205], ["C", 0.05, 0.35, 0.3205], ["C", 0.95, 0.65, 0.3205], ["C", 0.25, 0.75, 0.3205], ["Si", 0.0, 0.0, 0.2849], ["Si", 0.3, 0.1, 0.2849], ["Si", 0.2, 0.4, 0.2849], ["Si", 0.5, 0.5, 0.2849], ["Si", 0.4, 0.8, 0.2849], ["Si", 0.7, 0.9, 0.2849], ["Si", 0.6, 0.2, 0.2849], ["Si", 0.9, 0.3, 0.2849], ["Si", 0.8, 0.6, 0.2849], ["Si", 0.1, 0.7, 0.2849], ["C", 0.25, 0.25, 0.2493], ["C", 0.35, 0.95, 0.2493], ["C", 0.45, 0.65, 0.2493], ["C", 0.55, 0.35, 0.2493], ["C", 0.65, 0.05, 0.2493], ["C", 0.75, 0.75, 0.2493], ["C", 0.85, 0.45, 0.2493], ["C", 0.95, 0.15, 0.2493], ["C", 0.05, 0.85, 0.2493], ["C", 0.15, 0.55, 0.2493], ["Si", 0.1, 0.2, 0.2137], ["Si", 0.2, 0.9, 0.2137], ["Si", 0.3, 0.6, 0.2137], ["Si", 0.4, 0.3, 0.2137], ["Si", 0.5, 1.0, 0.2137], ["Si", 0.6, 0.7, 0.2137], ["Si", 0.7, 0.4, 0.2137], ["Si", 0.8, 0.1, 0.2137], ["Si", 0.9, 0.8, 0.2137], ["Si", 1.0, 0.5, 0.2137], ["C", 0.15, 0.05, 0.178], ["C", 0.45, 0.15, 0.178], ["C", 0.35, 0.45, 0.178], ["C", 0.65, 0.55, 0.178], ["C", 0.55, 0.85, 0.178], ["C", 0.85, 0.95, 0.178], ["C", 0.75, 0.25, 0.178], ["C", 0.05, 0.35, 0.178], ["C", 0.95, 0.65, 0.178], ["C", 0.25, 0.75, 0.178], ["Si", 0.0, 0.0, 0.1424], ["Si", 0.3, 0.1, 0.1424], ["Si", 0.2, 0.4, 0.1424], ["Si", 0.5, 0.5, 0.1424], ["Si", 0.4, 0.8, 0.1424], ["Si", 0.7, 0.9, 0.1424], ["Si", 0.6, 0.2, 0.1424], ["Si", 0.9, 0.3, 0.1424], ["Si", 0.8, 0.6, 0.1424], ["Si", 0.1, 0.7, 0.1424], ["C", 0.25, 0.25, 0.1068], ["C", 0.35, 0.95, 0.1068], ["C", 0.45, 0.65, 0.1068], ["C", 0.55, 0.35, 0.1068], ["C", 0.65, 0.05, 0.1068], ["C", 0.75, 0.75, 0.1068], ["C", 0.85, 0.45, 0.1068], ["C", 0.95, 0.15, 0.1068], ["C", 0.05, 0.85, 0.1068], ["C", 0.15, 0.55, 0.1068], ["Si", 0.0961, 0.1982, 0.0695], ["Si", 0.1969, 0.9019, 0.0713], ["Si", 0.3021, 0.5995, 0.0719], ["Si", 0.4044, 0.302, 0.0692], ["Si", 0.5012, 0.0041, 0.0713], ["Si", 0.5968, 0.7001, 0.072], ["Si", 0.6974, 0.3977, 0.0688], ["Si", 0.8042, 0.0999, 0.0694], ["Si", 0.9024, 0.7986, 0.0722], ["Si", 0.9998, 0.4961, 0.0724], ["C", 0.1438, 0.0474, 0.032], ["C", 0.4561, 0.152, 0.0329], ["C", 0.3525, 0.4549, 0.0339], ["C", 0.6405, 0.5541, 0.034], ["C", 0.5492, 0.8511, 0.0379], ["C", 0.856, 0.9436, 0.035], ["C", 0.7557, 0.2476, 0.0317], ["C", 0.0478, 0.3513, 0.0348], ["C", 0.9507, 0.6455, 0.0382], ["C", 0.2503, 0.7505, 0.0383], ["Si", 0.0023, 0.9667, 0.994], ["Si", 0.2997, 0.1054, 0.0005], ["Si", 0.2016, 0.3952, 0.0016], ["Si", 0.4837, 0.5338, 0.9939], ["Si", 0.3932, 0.8201, 0.004], ["Si", 0.7027, 0.8887, 0.0038], ["Si", 0.6167, 0.1743, 0.9939], ["Si", 0.9, 0.3224, 0.995], ["Si", 0.7957, 0.6092, 0.0048], ["Si", 0.1085, 0.6794, 0.0054], ["O", 0.0422, 0.5379, 0.7637], ["O", 0.7742, 0.4973, 0.7885], ["O", 0.1938, 0.6083, 0.5886], ["Y", 0.5934, 0.484, 0.6358], ["O", 0.2342, 0.4755, 0.8355], ["O", 0.1419, 0.759, 0.6696], ["O", 0.8229, 0.2099, 0.6305], ["Y", 0.9498, 0.3583, 0.6006], ["O", 0.7515, 0.4768, 0.569], ["Dy", 0.4454, 0.2781, 0.7183], ["O", 0.1093, 0.0408, 0.452], ["O", 0.3306, 0.9801, 0.6463], ["O", 0.5003, 0.2748, 0.7875], ["Dy", 0.5436, 0.9569, 0.7732], ["O", 0.401, 0.8218, 0.731], ["O", 0.5162, 0.4561, 0.4877], ["O", 0.1845, 0.2982, 0.5694], ["O", 0.2594, 0.4538, 0.4721], ["O", 0.8333, 0.6183, 0.8754], ["O", 0.3947, 0.0223, 0.8186], ["O", 0.6192, 0.2535, 0.9494], ["Dy", 0.3568, 0.5758, 0.8836], ["O", 0.4817, 0.3884, 0.5717], ["O", 0.9621, 0.6559, 0.451], ["O", 0.6546, 0.0177, 0.9754], ["O", 0.6461, 0.3721, 0.6969], ["O", 0.4389, 0.7171, 0.5331], ["O", 0.9863, 0.8983, 0.599], ["Y", 0.9621, 0.7841, 0.9048], ["O", 0.7269, 0.9331, 0.6485], ["O", 0.4343, 0.6898, 0.9746], ["Dy", 0.8339, 0.4919, 0.7181], ["O", 0.5652, 0.1167, 0.5693], ["O", 0.5552, 0.4767, 0.8617], ["Y", 0.1224, 0.1425, 0.5252], ["Dy", 0.2321, 0.9021, 0.8457], ["O", 0.0366, 0.3374, 0.4522], ["Dy", 0.2954, 0.228, 0.8199], ["O", 0.5532, 0.0679, 0.7089], ["O", 0.9061, 0.1903, 0.5453], ["O", 0.165, 0.7232, 0.8879], ["Dy", 0.6464, 0.2988, 0.5329], ["O", 0.7153, 0.7988, 0.7802], ["O", 0.7479, 0.0699, 0.7775], ["O", 0.2735, 0.0091, 0.5576], ["Dy", 0.5106, 0.863, 0.6683], ["O", 0.7558, 0.7491, 0.9755], ["O", 0.7703, 0.2688, 0.4522], ["O", 0.2511, 0.2519, 0.9761], ["O", 0.7747, 0.6209, 0.6625], ["Dy", 0.3676, 0.1919, 0.6024], ["O", 0.061, 0.8094, 0.9761], ["Y", 0.9883, 0.1466, 0.8863], ["O", 0.0672, 0.2694, 0.809], ["O", 0.9559, 0.9603, 0.7122], ["Dy", 0.2024, 0.8339, 0.6016], ["O", 0.1537, 0.5415, 0.9761], ["O", 0.3267, 0.1143, 0.4794], ["O", 0.6925, 0.5784, 0.4546], ["O", 0.4526, 0.6553, 0.6426], ["O", 0.3458, 0.9584, 0.976], ["Dy", 0.7724, 0.1244, 0.6957], ["O", 0.8309, 0.3041, 0.8613], ["O", 0.0406, 0.4208, 0.667], ["Dy", 0.9909, 0.4698, 0.8289], ["Y", 0.2432, 0.5415, 0.6582], ["O", 0.5791, 0.1383, 0.4785], ["Dy", 0.3229, 0.512, 0.5393], ["Dy", 0.7183, 0.2798, 0.798], ["Y", 0.9045, 0.9148, 0.7828], ["Dy", 0.7946, 0.0215, 0.5844], ["O", 0.6865, 0.8668, 0.5397], ["O", 0.1437, 0.8395, 0.7808], ["O", 0.2947, 0.4658, 0.729], ["Y", 0.2623, 0.6315, 0.7756], ["O", 0.2509, 0.1574, 0.7404], ["O", 0.1989, 0.1106, 0.8745], ["O", 0.9493, 0.2648, 0.9495], ["O", 0.8404, 0.9473, 0.4501], ["O", 0.8779, 0.2807, 0.7363], ["Dy", 0.6475, 0.6566, 0.53], ["Dy", 0.911, 0.803, 0.66], ["O", 0.3851, 0.35, 0.6516], ["O", 0.2487, 0.7544, 0.4509], ["Dy", 0.7017, 0.4142, 0.9096], ["O", 0.5474, 0.8514, 0.4516], ["Y", 0.2054, 0.9396, 0.716], ["O", 0.8361, 0.4768, 0.9747], ["O", 0.4934, 0.474, 0.9458], ["Dy", 0.6584, 0.6399, 0.8264], ["O", 0.4139, 0.716, 0.831], ["Dy", 0.0983, 0.3238, 0.7358], ["O", 0.9685, 0.9366, 0.8538], ["O", 0.9541, 0.0009, 0.9449], ["Dy", 0.4798, 0.9659, 0.5225]]}, "definitions": "The barrier for holes is the channel's valence edge less the insulator's, and that for electrons is the insulator's conduction edge less the channel's. By our own rule, the glass's valence edge passes over one filled level for every 20 anions, which in oxides usually puts it 0.2 to 0.7 eV under the highest, and with nitrogen can put it further. Its conduction edge passes over up to as many empty levels that are spread over fewer than ten atoms.", "run_times": ["r²SCAN and HSE06 on the channel's crystal in our DFT code (8 atoms): 9 s on 16 vCPUs (AMD EPYC).", "melt, quench and vibrations of the glass with PET-MAD, 6 runs (100 atoms): 1,499 to 1,558 s each on 4 vCPUs (AMD EPYC).", "r²SCAN relaxation of the glass in our DFT code, 6 runs (100 atoms): 156 to 472 s each on 16 vCPUs (Intel Xeon).", "levels of the glass in our DFT code, once with HSE06 and twice with dielectric-dependent PBE0, 6 runs (100 atoms): 427 to 939 s each on 16 vCPUs (Intel Xeon).", "melt and quench of the insulator on the channel with PET-MAD, 10 runs (225 atoms): 623 to 1,046 s each on 16 vCPUs (AMD EPYC, Intel Xeon).", "r²SCAN relaxation of the stack in our DFT code, 10 runs (225 atoms): 120 to 270 s each on 16 vCPUs (AMD EPYC, Intel Xeon)."]}